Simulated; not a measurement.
{"formula": "Ca3NbN3", "space_group": "Cmcm", "property": "band gap", "method": {"name": "HSE06, without phonons or spin–orbit coupling, but for the values that name the coupling", "program": "dft", "known_error": "In our tests on 150 semiconductors to which it gave 1 to 4 eV, HSE06 missed the measured gap by 0.3 eV on average, and was up to about 1 eV too narrow in ionic ones."}, "notes": ["HSE06's band edges were sought on its k-mesh, at points where the ground state's bands lie at or near their edges, and where its own levels pointed to a narrower gap. So a place that symmetry doesn't fix is usually taken from those bands, and is only rough.", "Coordinates of k are in the reciprocal axes of the conventional cell."], "structure": {"cell": {"a": 8.756, "b": 10.628, "c": 5.134}, "sites": [["Ca", "4c", 0, 0.107, 0.25], ["Ca", "8g", 0.2201, 0.3885, 0.25], ["Nb", "4c", 0, 0.6915, 0.25], ["N", "4c", 0, 0.8739, 0.25], ["N", "8g", 0.2033, 0.6175, 0.25]], "relaxed_in": "r²SCAN", "starting_structure": "a calculated one from the Open Quantum Materials Database"}, "values": {"band_gap_eV": 1.2, "gap_type": "direct", "valence_top_at": "near k = (0.03, 0.03, 0.49)", "conduction_bottom_at": "near k = (0.03, 0.03, 0.49)", "least_direct_gap_eV": 1.2, "band_gap_with_spin_orbit_eV": 1.2}, "ground_state": {"method": "r²SCAN", "program": "dft", "energy_above_hull_meV_per_atom": 5, "band_gap_eV": 0.9, "magnetic_order": "none"}, "notes_on_the_results": {"notes": ["Spin–orbit coupling doesn't change the gap in r²SCAN on this structure, and so is taken not to change HSE06's."]}, "run_times": {"this_property": ["HSE06 single point with band energies (14 atoms, 64 k-points, bands at 2 k-points): 33 s on 16 vCPUs (AMD EPYC).", "HSE06 single point (14 atoms, 64 k-points): 56 s on 16 vCPUs (AMD EPYC).", "r²SCAN+SOC single point with band energies (14 atoms, 72 k-points, with a search for the band edges over many further k-points): 9 s on 16 vCPUs (AMD EPYC).", "Together these used 26 vCPU-minutes.", "Of these, the runs added for a study of the band edges with spin–orbit coupling (methods run: r²SCAN+SOC) used 2.4 vCPU-minutes.", "A calculation may also rest on runs that weren't added for it."]}}